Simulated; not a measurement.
{"series": "Ions by the loss of OiPr from MH(OiPr), in the gas", "what_changes": "the central atom, M", "about": "These values are gathered from the members' own records, and the series may have further members that aren't given here. A pair of members is compared in the methods that have both. The methods disagree on it if two put it in opposite orders, each by more than any stated margin, and it's otherwise too close to tell if one is within that margin. Signs are counted likewise. A percentage is null where the mean size is within the margin. Agreement between methods doesn't show that they're right.", "quantities": [{"quantity": "the threshold at 0 K of dissociative attachment, with the electron on what is lost, in eV", "methods_and_checks": ["A threshold is the least energy that an electron has to bring for the parts at rest, with no barrier or resonance calculated, and a negative one means that the step gives out energy. Single points in PySCF, in a triple-zeta basis with diffuse functions (quadruple zeta for CCSD(T)), on ωB97X-D3(BJ) structures, with a shared spin–orbit shift and, unless the value is vertical, zero-point energy. A member may never have been made. Each ion has the lowest form that any start reached. Other isomers weren't searched for, and may lie lower. Thresholds of attachment aren't checked against measurements."], "members": [{"member": "e⁻ + MgH(OiPr) → MgH + OiPr⁻", "ωB97M-V": 2.51, "PBE0-D3(BJ)": 2.3, "r²SCAN-D4": 2.28, "B2GP-PLYP-D3(BJ)": 2.48, "CCSD(T)": 2.53}, {"member": "e⁻ + ZnH(OiPr) → ZnH + OiPr⁻", "ωB97M-V": 2.04, "PBE0-D3(BJ)": 1.96, "r²SCAN-D4": 1.95, "B2GP-PLYP-D3(BJ)": 2.08, "CCSD(T)": 2.23}, {"member": "e⁻ + BH(OiPr) → BH + OiPr⁻", "ωB97M-V": 3.37, "PBE0-D3(BJ)": 3.73, "r²SCAN-D4": 3.81, "B2GP-PLYP-D3(BJ)": 3.52, "CCSD(T)": 3.25}, {"member": "e⁻ + AlH(OiPr) → AlH + OiPr⁻", "ωB97M-V": 1.59, "PBE0-D3(BJ)": 1.83, "r²SCAN-D4": 1.97, "B2GP-PLYP-D3(BJ)": 1.81, "CCSD(T)": 1.7}, {"member": "e⁻ + GaH(OiPr) → GaH + OiPr⁻", "ωB97M-V": 0.56, "PBE0-D3(BJ)": 0.72, "r²SCAN-D4": 0.82, "B2GP-PLYP-D3(BJ)": 0.73, "CCSD(T)": 0.61}, {"member": "e⁻ + InH(OiPr) → InH + OiPr⁻", "ωB97M-V": 0.14, "PBE0-D3(BJ)": 0.22, "r²SCAN-D4": 0.31, "B2GP-PLYP-D3(BJ)": 0.18, "CCSD(T)": 0.11}, {"member": "e⁻ + SH(OiPr) → SH + OiPr⁻", "ωB97M-V": 0.9, "PBE0-D3(BJ)": 0.86, "r²SCAN-D4": 0.72, "B2GP-PLYP-D3(BJ)": 0.77, "CCSD(T)": 0.79}, {"member": "e⁻ + SeH(OiPr) → SeH + OiPr⁻", "ωB97M-V": 0.43, "PBE0-D3(BJ)": 0.48, "r²SCAN-D4": 0.38, "B2GP-PLYP-D3(BJ)": 0.43, "CCSD(T)": 0.45}], "agreement": {"margin": 0.05, "all methods": {"on_each_member's_sign": {"agree": 8, "disagree": 0}, "on_each_pair's_order": {"agree": 26, "disagree": 1, "too_close_to_tell": 1}}, "PBE0-D3(BJ) against ωB97M-V": {"on_each_member's_sign": {"agree": 8, "disagree": 0}, "on_each_pair's_order": {"agree": 28, "disagree": 0}, "mean_difference": 0.07, "mean_absolute_difference_as_percent_of_the_mean_size": 10.6, "mean_absolute_difference_in_changes_between_members_as_percent_of_their_mean_size": 16.3}, "r²SCAN-D4 against ωB97M-V": {"on_each_member's_sign": {"agree": 8, "disagree": 0}, "on_each_pair's_order": {"agree": 26, "disagree": 1, "too_close_to_tell": 1}, "mean_difference": 0.0875, "mean_absolute_difference_as_percent_of_the_mean_size": 15.6, "mean_absolute_difference_in_changes_between_members_as_percent_of_their_mean_size": 23.0}, "B2GP-PLYP-D3(BJ) against ωB97M-V": {"on_each_member's_sign": {"agree": 8, "disagree": 0}, "on_each_pair's_order": {"agree": 27, "disagree": 0, "too_close_to_tell": 1}, "mean_difference": 0.0575, "mean_absolute_difference_as_percent_of_the_mean_size": 6.8, "mean_absolute_difference_in_changes_between_members_as_percent_of_their_mean_size": 10.2}, "CCSD(T) against ωB97M-V": {"on_each_member's_sign": {"agree": 8, "disagree": 0}, "on_each_pair's_order": {"agree": 28, "disagree": 0}, "mean_difference": 0.0162, "mean_absolute_difference_as_percent_of_the_mean_size": 5.6, "mean_absolute_difference_in_changes_between_members_as_percent_of_their_mean_size": 9.2}}}, {"quantity": "the threshold at 0 K of dissociative ionisation, in eV", "methods_and_checks": ["A threshold is the least energy that an electron has to bring for the parts at rest, with no barrier or resonance calculated, and a negative one means that the step gives out energy. Single points in PySCF, in a triple-zeta basis with diffuse functions (quadruple zeta for CCSD(T)), on ωB97X-D3(BJ) structures, with a shared spin–orbit shift and, unless the value is vertical, zero-point energy. A member may never have been made. Each ion has the lowest form that any start reached. Other isomers weren't searched for, and may lie lower. The check that follows covers only the members that are marked as within it. On 16 measured thresholds of dissociative ionisation (of halomethanes, three hydrides and three carbonyls), ωB97M-V is off by a mean of 0.25 eV (2.1%), which passes the limit of 3% that was set beforehand, as do its trends."], "members": [{"member": "e⁻ + MgH(OiPr) → MgH⁺ + OiPr + 2 e⁻", "ωB97M-V": 11.09, "PBE0-D3(BJ)": 11.0, "r²SCAN-D4": 11.04, "B2GP-PLYP-D3(BJ)": 11.22, "CCSD(T)": 11.28}, {"member": "e⁻ + ZnH(OiPr) → ZnH⁺ + OiPr + 2 e⁻", "ωB97M-V": 11.58, "PBE0-D3(BJ)": 11.52, "r²SCAN-D4": 11.73, "B2GP-PLYP-D3(BJ)": 11.73, "CCSD(T)": 11.87}, {"member": "e⁻ + BH(OiPr) → BH⁺ + OiPr + 2 e⁻", "ωB97M-V": 14.83, "PBE0-D3(BJ)": 14.89, "r²SCAN-D4": 14.84, "B2GP-PLYP-D3(BJ)": 14.81, "CCSD(T)": 14.86}, {"member": "e⁻ + AlH(OiPr) → AlH⁺ + OiPr + 2 e⁻", "ωB97M-V": 11.51, "PBE0-D3(BJ)": 11.59, "r²SCAN-D4": 11.65, "B2GP-PLYP-D3(BJ)": 11.69, "CCSD(T)": 11.81}, {"member": "e⁻ + GaH(OiPr) → GaH⁺ + OiPr + 2 e⁻", "ωB97M-V": 10.74, "PBE0-D3(BJ)": 10.7, "r²SCAN-D4": 10.83, "B2GP-PLYP-D3(BJ)": 10.86, "CCSD(T)": 10.93}, {"member": "e⁻ + InH(OiPr) → InH⁺ + OiPr + 2 e⁻", "ωB97M-V": 9.89, "PBE0-D3(BJ)": 9.77, "r²SCAN-D4": 9.86, "B2GP-PLYP-D3(BJ)": 9.9, "CCSD(T)": 9.97}, {"member": "e⁻ + SH(OiPr) → SH⁺ + OiPr + 2 e⁻", "ωB97M-V": 13.01, "PBE0-D3(BJ)": 12.84, "r²SCAN-D4": 12.76, "B2GP-PLYP-D3(BJ)": 12.84, "CCSD(T)": 12.97}, {"member": "e⁻ + SeH(OiPr) → SeH⁺ + OiPr + 2 e⁻", "ωB97M-V": 11.93, "PBE0-D3(BJ)": 11.88, "r²SCAN-D4": 11.87, "B2GP-PLYP-D3(BJ)": 11.93, "CCSD(T)": 12.02}], "agreement": {"margin": 0.05, "all methods": {"on_each_member's_sign": {"agree": 8, "disagree": 0}, "on_each_pair's_order": {"agree": 27, "disagree": 1}}, "PBE0-D3(BJ) against ωB97M-V": {"on_each_member's_sign": {"agree": 8, "disagree": 0}, "on_each_pair's_order": {"agree": 27, "disagree": 1}, "mean_difference": -0.0488, "mean_absolute_difference_as_percent_of_the_mean_size": 0.7, "mean_absolute_difference_in_changes_between_members_as_percent_of_their_mean_size": 5.8}, "r²SCAN-D4 against ωB97M-V": {"on_each_member's_sign": {"agree": 8, "disagree": 0}, "on_each_pair's_order": {"agree": 28, "disagree": 0}, "mean_difference": 0.0, "mean_absolute_difference_as_percent_of_the_mean_size": 0.8, "mean_absolute_difference_in_changes_between_members_as_percent_of_their_mean_size": 8.8}, "B2GP-PLYP-D3(BJ) against ωB97M-V": {"on_each_member's_sign": {"agree": 8, "disagree": 0}, "on_each_pair's_order": {"agree": 27, "disagree": 0, "too_close_to_tell": 1}, "mean_difference": 0.05, "mean_absolute_difference_as_percent_of_the_mean_size": 0.8, "mean_absolute_difference_in_changes_between_members_as_percent_of_their_mean_size": 7.8}, "CCSD(T) against ωB97M-V": {"on_each_member's_sign": {"agree": 8, "disagree": 0}, "on_each_pair's_order": {"agree": 28, "disagree": 0}, "mean_difference": 0.141, "mean_absolute_difference_as_percent_of_the_mean_size": 1.3, "mean_absolute_difference_in_changes_between_members_as_percent_of_their_mean_size": 8.5}}}, {"quantity": "the threshold at 0 K of dissociative attachment, with the electron on what remains, in eV", "methods_and_checks": ["A threshold is the least energy that an electron has to bring for the parts at rest, with no barrier or resonance calculated, and a negative one means that the step gives out energy. Single points in PySCF, in a triple-zeta basis with diffuse functions (quadruple zeta for CCSD(T)), on ωB97X-D3(BJ) structures, with a shared spin–orbit shift and, unless the value is vertical, zero-point energy. A member may never have been made. Each ion has the lowest form that any start reached. Other isomers weren't searched for, and may lie lower. Thresholds of attachment aren't checked against measurements."], "members": [{"member": "e⁻ + MgH(OiPr) → MgH⁻ + OiPr", "ωB97M-V": 3.4, "PBE0-D3(BJ)": 3.15, "r²SCAN-D4": 3.23, "B2GP-PLYP-D3(BJ)": 3.55, "CCSD(T)": 3.5}, {"member": "e⁻ + ZnH(OiPr) → ZnH⁻ + OiPr", "ωB97M-V": 2.94, "PBE0-D3(BJ)": 2.82, "r²SCAN-D4": 2.88, "B2GP-PLYP-D3(BJ)": 3.14, "CCSD(T)": 3.21}, {"member": "e⁻ + BH(OiPr) → BH⁻ + OiPr", "ωB97M-V": 4.95, "PBE0-D3(BJ)": 4.98, "r²SCAN-D4": 4.95, "B2GP-PLYP-D3(BJ)": 5.15, "CCSD(T)": 4.98}, {"member": "e⁻ + AlH(OiPr) → AlH⁻ + OiPr", "ωB97M-V": 3.26, "PBE0-D3(BJ)": 3.13, "r²SCAN-D4": 3.21, "B2GP-PLYP-D3(BJ)": 3.47, "CCSD(T)": 3.32}, {"member": "e⁻ + GaH(OiPr) → GaH⁻ + OiPr", "ωB97M-V": 2.24, "PBE0-D3(BJ)": 2.14, "r²SCAN-D4": 2.19, "B2GP-PLYP-D3(BJ)": 2.44, "CCSD(T)": 2.33}, {"member": "e⁻ + InH(OiPr) → InH⁻ + OiPr", "ωB97M-V": 1.61, "PBE0-D3(BJ)": 1.47, "r²SCAN-D4": 1.53, "B2GP-PLYP-D3(BJ)": 1.71, "CCSD(T)": 1.65}, {"member": "e⁻ + SH(OiPr) → SH⁻ + OiPr", "ωB97M-V": 0.35, "PBE0-D3(BJ)": 0.3, "r²SCAN-D4": 0.18, "B2GP-PLYP-D3(BJ)": 0.37, "CCSD(T)": 0.37}, {"member": "e⁻ + SeH(OiPr) → SeH⁻ + OiPr", "ωB97M-V": 0.08, "PBE0-D3(BJ)": 0.02, "r²SCAN-D4": -0.07, "B2GP-PLYP-D3(BJ)": 0.14, "CCSD(T)": 0.15}], "agreement": {"margin": 0.05, "all methods": {"on_each_member's_sign": {"agree": 7, "disagree": 1}, "on_each_pair's_order": {"agree": 27, "disagree": 0, "too_close_to_tell": 1}}, "PBE0-D3(BJ) against ωB97M-V": {"on_each_member's_sign": {"agree": 7, "disagree": 0, "too_close_to_tell": 1}, "on_each_pair's_order": {"agree": 27, "disagree": 0, "too_close_to_tell": 1}, "mean_difference": -0.102, "mean_absolute_difference_as_percent_of_the_mean_size": 4.7, "mean_absolute_difference_in_changes_between_members_as_percent_of_their_mean_size": 4.8}, "r²SCAN-D4 against ωB97M-V": {"on_each_member's_sign": {"agree": 7, "disagree": 1}, "on_each_pair's_order": {"agree": 27, "disagree": 0, "too_close_to_tell": 1}, "mean_difference": -0.0913, "mean_absolute_difference_as_percent_of_the_mean_size": 3.9, "mean_absolute_difference_in_changes_between_members_as_percent_of_their_mean_size": 3.8}, "B2GP-PLYP-D3(BJ) against ωB97M-V": {"on_each_member's_sign": {"agree": 8, "disagree": 0}, "on_each_pair's_order": {"agree": 28, "disagree": 0}, "mean_difference": 0.143, "mean_absolute_difference_as_percent_of_the_mean_size": 6.1, "mean_absolute_difference_in_changes_between_members_as_percent_of_their_mean_size": 4.3}, "CCSD(T) against ωB97M-V": {"on_each_member's_sign": {"agree": 8, "disagree": 0}, "on_each_pair's_order": {"agree": 28, "disagree": 0}, "mean_difference": 0.085, "mean_absolute_difference_as_percent_of_the_mean_size": 3.6, "mean_absolute_difference_in_changes_between_members_as_percent_of_their_mean_size": 4.1}}}]}